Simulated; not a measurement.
{"formula": "Ge", "space_group": "Fd-3m", "property": "orbital make-up of the electronic states", "method": {"name": "r²SCAN, with Löwdin's projections of the states", "program": "our DFT code", "known_error": "In our tests on 61 crystals, our DFT code and VASP agreed within 0.05 eV on a centre and 1 point on a share nine times in ten, but another choice of orbitals often changes a share by 10 to 60% of itself, and typically moves a centre by 0.1 eV, or by 0.3 for an early metal's d and 0.7 for a metal's p."}, "notes": ["Our DFT code projects the states on free atoms' orbitals, made orthogonal by Löwdin's method, and our own script averages over energy, so counts and shares are approximate.", "A shell's centre is the mean energy of the middle 80% of its filled states, over all its element's atoms, and its marks are the means around their 10% and 90% points. Its count includes its share of the bonds, so a formally empty shell has one too.", "Energies are from the valence-band top, and states are counted down to −17 eV. A shell may have gaps between its marks, so its centre is a mean and needn't be a level. Weight in a distant band can pull a mark far out, and the centre too.", "The shares of the highest filled and the lowest empty state are means over any states that are degenerate with them. Those within 0.3 eV can differ, since a flatter band nearby can outweigh that state.", "The rest of the states lies in shells that aren't named, such as most elements' outer s, or in no orbital, as between the atoms."], "values": {"filled_shells": {"Ge 4s": {"electrons_per_atom": 1.3, "centre_eV": -8.22, "lower_mark_eV": -11.1, "upper_mark_eV": -4.0}, "Ge 4p": {"electrons_per_atom": 2.7, "centre_eV": -2.66, "lower_mark_eV": -8.2, "upper_mark_eV": -0.4}}, "shares_within_0.3_eV_of_the_valence_band_top_percent": {"Ge 4p": 98, "Ge 4s": 1, "the rest": 1}, "shares_within_0.3_eV_of_the_conduction_band_bottom_percent": {"Ge 4s": 56, "Ge 4p": 39, "the rest": 6}, "shares_of_the_highest_filled_state_percent": {"Ge 4p": 99, "the rest": 1}, "shares_of_the_lowest_empty_state_percent": {"Ge 4s": 60, "Ge 4p": 35, "the rest": 6}}, "structure": {"origin_choice": 2, "cell": {"a": 15.249}, "sites": [["Ge", "8a", 0.125, 0.125, 0.125], ["Ge", "32e", 0.2169, 0.2169, 0.2169], ["Ge", "96g", 0.0674, 0.0674, 0.3704]], "relaxed_in": "r²SCAN", "starting_structure": "a calculated one from the Materials Project"}, "ground_state": {"method": "r²SCAN", "program": "our DFT code", "energy_above_hull_meV_per_atom": 45, "magnetic_order": "none"}, "notes_on_the_results": {"notes": ["The remaining notes are on the crystal's structure and ground state.", "Another structure of this formula, a measured one (COD 9011999) in space group Fd-3m too but with its atoms arranged differently, lies 44 meV per atom below the crystal.", "At its size, the gap in r²SCAN is typically 20 to 40% too narrow, by our tests, and can be under half the real one."]}, "run_times": {"this_property": ["Our DFT code, r²SCAN single point with density of states (34 atoms, 3×3×3 k-mesh, 7×7×7 k-mesh for the density of states): 39 s on 16 vCPUs (AMD EPYC)."]}}